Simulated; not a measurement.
{"material": "amorphous SiO₂/largely crystalline HfO₂ with an oxide layer of 75% In and 25% Ge", "family": "dipole layers between amorphous silica and largely crystalline hafnia", "design": {"dopant": "Ge", "codopant": "In", "share": 75}, "added_cations_1e14_per_cm2": {"Ge": 1.81, "In": 5.44}, "method": "Learned potentials made this structure. NEP89 quenched the two films, and PET-MAD relaxed them, and then, with every mass set to 25 u, melted the middle of the stack at 5000 K, held it at 3200 K for 4.5 ps, cooled it to 1400 K in 9 ps and then to 100 K, and relaxed it. r²SCAN at 500 eV (PAW, Γ point, dipole correction) then relaxed it for up to 12 steps, towards 0.12 eV/Å. Atoms tagged 0 stayed where the potentials put them, and those tagged 2 moved as one body. The undoped stacks' and crystalline oxides' values were calculated beforehand in the DFT code, with the same PAW files. A threshold shift is the vacuum step of a blank, which is the same stack with a layer of HfO₂, less this stack's.", "check_against_measurements": "This method missed its check: for six elements, differences between mean shifts were 0.32 V off, where 0.25 was allowed and predicting no change gives 0.44. That supports a large change's direction, and not its size. The other quantities are unchecked. No measured shift was compared for Ge. No measured shift was compared for In.", "limits": "There is no silicon channel, gate metal or fixed charge, and the layer was put at the interface by hand. The potentials have no explicit long-range electrostatics. PET-MAD's energies favour large dipoles more than r²SCAN's do, so it probably exaggerates differences between layers. The slab's free faces can set its gap. The melt's height is fixed by an assumed volume for each oxide, which the added thickness mostly repeats.", "note": "This is one small glass. Its step scatters from glass to glass by 0.6 to 1.2 V, depending on the layer, so only the mean of many is a prediction. A state's shares are as the DFT code divides it among the atoms, and another division would give other shares.", "zero_of_the_shifts": "The blank only adds HfO₂ to HfO₂, which should shift nothing, yet its vacuum step lies 0.26 ± 0.05 V from that of the stack with no layer, for an unknown cause. So the zero of these shifts is unsure by about that much, and those from the blank were mostly more negative than the measured ones. This layer's mean shift is negative from the blank and positive from the stack with no layer, so the calculation doesn't show which way it moves a threshold.", "threshold_shift_of_all_cells_V": {"mean": -0.143, "standard_error": 0.076, "cells": 127, "mean_from_the_stack_with_no_layer": 0.118}, "r2SCAN": {"vacuum_step_hafnia_less_silica_eV": 0.638, "slab_gap_eV": 3.366, "highest_filled_state_shares": {"O": 0.96, "Si": 0.0, "Hf": 0.02, "In": 0.02, "Ge": 0.0}, "lowest_empty_state_shares": {"O": 0.66, "Si": 0.25, "Hf": 0.01, "In": 0.07, "Ge": 0.01}, "threshold_shift_V": -1.372, "largest_force_left_eV_per_angstrom": 0.072, "dopants": {"Ge": {"effective_coordination_number": 3.92, "oxygen_bond_angstrom": 1.749, "share_of_its_oxygens_on_Si": 0.5, "share_of_its_oxygens_on_Hf": 0.12}, "In": {"effective_coordination_number": 4.71, "oxygen_bond_angstrom": 2.115, "share_of_its_oxygens_on_Si": 0.18, "share_of_its_oxygens_on_Hf": 0.73}}, "Si_O_Si_bridges": 41, "oxygens_on_one_Si": 13, "O_O_bonds": 0}, "structure_from_the_learned_potentials": {"cell_angstrom": [10.5, 10.5, 29.0], "elements": "O O Si O O O O O O O Si O O O Si Si O O Si Si O O Si Si O O Si O Si Si O Si Si Si Si Si O Si Si O Si O Si O O O O O Si O O O O O O Si O O O O O O O Si O O Si O O O O O O Hf Hf Hf O O O Hf O O O O O Hf O O O Hf Hf Hf O O O Hf O O O O O Hf O O O O O O O Hf O O O O Hf O Hf O O Hf Hf O O O Hf O O O O O Hf O Hf Hf Hf Hf O Hf O O O Hf O Hf In O Ge O In O O O O O O In Ge O In In O O In O O", "tags": "101000101101001011110110100000111000111111111010111100001000001000010111221122212111221111121222212112122121221211111212211122222221111211122221111111111111111111111", "positions_angstrom": [[8.831, 8.756, 9.985], [10.096, 2.97, 6.015], [1.117, 9.559, 13.108], [10.276, 7.886, 8.138], [8.275, 9.634, 7.495], [0.673, 5.413, 7.256], [8.591, 5.571, 9.912], [6.567, 9.819, 5.35], [1.313, 6.259, 9.645], [1.714, 0.564, 12.731], [7.968, 6.648, 6.364], [0.217, 6.944, 15.682], [10.433, 0.871, 7.559], [6.603, 4.826, 8.356], [0.234, 5.254, 12.489], [10.237, 1.318, 6.005], [3.576, 2.307, 13.442], [8.888, 1.606, 12.828], [8.226, 1.604, 11.356], [2.367, 5.484, 10.63], [8.426, 7.992, 5.508], [3.498, 1.599, 10.922], [0.611, 5.853, 16.763], [3.906, 7.888, 7.914], [3.837, 6.134, 10.606], [9.047, 0.356, 5.38], [1.273, 0.52, 8.39], [5.052, 3.951, 6.534], [8.095, 9.594, 5.882], [8.754, 8.41, 8.446], [4.884, 8.442, 14.852], [4.78, 7.416, 10.606], [3.123, 2.524, 9.66], [2.573, 0.771, 5.85], [4.541, 2.48, 6.985], [5.128, 10.182, 6.015], [2.393, 8.57, 13.267], [10.141, 3.486, 15.02], [10.043, 9.79, 10.507], [0.147, 9.179, 11.846], [7.219, 5.986, 9.291], [6.289, 6.926, 10.126], [3.199, 1.105, 12.422], [2.691, 3.999, 10.084], [8.536, 3.339, 15.16], [2.347, 10.496, 7.286], [6.685, 1.188, 11.402], [4.578, 6.407, 7.765], [9.301, 4.078, 9.993], [10.411, 4.371, 11.105], [7.618, 5.587, 18.323], [8.255, 3.03, 10.554], [7.896, 7.128, 7.933], [5.435, 1.147, 6.697], [3.135, 2.264, 6.189], [9.962, 4.317, 6.977], [9.265, 0.682, 10.483], [4.354, 2.448, 8.592], [2.32, 7.533, 7.675], [6.473, 6.124, 6.007], [8.878, 5.3, 6.254], [1.109, 0.936, 5.17], [4.233, 8.403, 9.419], [0.96, 6.769, 8.15], [9.624, 3.639, 8.424], [4.681, 8.892, 6.9], [5.628, 5.337, 7.157], [1.79, 1.893, 9.016], [3.78, 10.468, 5.091], [9.858, 6.519, 12.924], [8.423, 0.546, 16.35], [0.839, 9.942, 9.506], [5.822, 5.642, 21.898], [7.076, 2.14, 23.48], [9.004, 0.462, 14.451], [5.71, 2.288, 19.791], [8.545, 5.644, 22.085], [5.822, 2.141, 21.898], [5.784, 0.391, 23.855], [3.396, 7.329, 18.564], [5.783, 7.397, 23.854], [2.0, 0.677, 19.336], [4.54, 3.927, 20.222], [6.371, 3.909, 13.295], [0.53, 3.893, 23.846], [9.661, 7.392, 22.373], [0.121, 9.653, 14.352], [9.851, 7.287, 20.261], [7.036, 3.84, 20.151], [3.679, 0.124, 17.833], [9.057, 7.408, 14.631], [7.078, 9.139, 23.48], [4.95, 0.349, 20.162], [3.297, 2.143, 22.094], [5.825, 9.138, 21.896], [9.659, 3.892, 22.372], [0.53, 0.392, 23.847], [7.087, 7.325, 19.956], [8.546, 9.142, 22.086], [7.272, 1.967, 18.475], [7.587, 9.476, 18.912], [4.409, 7.395, 22.384], [7.719, 5.986, 14.729], [8.226, 7.391, 23.903], [2.971, 3.893, 23.906], [4.578, 7.336, 20.278], [5.783, 3.895, 23.855], [8.028, 7.978, 16.553], [8.224, 3.892, 23.898], [1.821, 9.141, 23.48], [9.969, 4.002, 20.277], [0.529, 7.392, 23.847], [1.849, 3.913, 19.294], [10.087, 9.048, 18.288], [6.072, 5.574, 19.745], [2.074, 5.957, 17.539], [0.763, 2.185, 19.78], [0.572, 5.636, 21.89], [2.926, 3.628, 16.237], [1.823, 5.64, 23.478], [7.078, 5.642, 23.48], [2.35, 9.012, 18.182], [4.322, 2.194, 18.253], [4.636, 5.657, 18.223], [9.66, 0.393, 22.374], [3.294, 9.145, 22.094], [2.97, 0.393, 23.909], [3.295, 5.644, 22.092], [0.569, 2.14, 21.892], [8.226, 0.391, 23.901], [4.41, 0.393, 22.385], [10.041, 0.424, 20.256], [8.54, 7.545, 18.478], [0.938, 9.262, 19.658], [5.918, 9.003, 19.798], [4.411, 3.895, 22.383], [10.126, 6.022, 18.08], [3.44, 4.021, 18.011], [9.994, 2.281, 18.255], [0.571, 9.138, 21.892], [8.542, 2.142, 22.086], [1.823, 2.142, 23.478], [2.969, 7.393, 23.907], [0.683, 5.717, 19.817], [6.564, 9.313, 15.711], [1.928, 7.308, 19.977], [7.079, 4.392, 14.798], [6.146, 3.827, 16.173], [8.536, 3.774, 18.653], [0.245, 4.351, 16.258], [2.817, 0.424, 16.175], [1.799, 5.596, 12.13], [0.21, 1.961, 15.042], [4.797, 8.732, 18.15], [0.208, 4.158, 13.673], [2.312, 2.062, 15.164], [4.141, 8.828, 13.386], [6.76, 0.884, 14.541], [6.614, 1.852, 16.432], [5.821, 1.956, 13.087], [5.535, 0.192, 16.919], [8.111, 9.132, 14.14], [8.943, 0.412, 18.321], [4.94, 8.027, 12.046], [4.328, 10.499, 12.791]]}, "structure_after_r2SCAN": {"cell_angstrom": [10.5, 10.5, 29.0], "elements": "O O Si O O O O O O O Si O O O Si Si O O Si Si O O Si Si O O Si O Si Si O Si Si Si Si Si O Si Si O Si O Si O O O O O Si O O O O O O Si O O O O O O O Si O O Si O O O O O O Hf Hf Hf O O O Hf O O O O O Hf O O O Hf Hf Hf O O O Hf O O O O O Hf O O O O O O O Hf O O O O Hf O Hf O O Hf Hf O O O Hf O O O O O Hf O Hf Hf Hf Hf O Hf O O O Hf O Hf In O Ge O In O O O O O O In Ge O In In O O In O O", "tags": "101000101101001011110110100000111000111111111010111100001000001000010111221122212111221111121222212112122121221211111212211122222221111211122221111111111111111111111", "positions_angstrom": [[8.848, 8.745, 9.986], [10.096, 2.97, 6.015], [1.199, 9.523, 13.071], [10.276, 7.886, 8.138], [8.275, 9.634, 7.495], [0.673, 5.413, 7.256], [8.584, 5.529, 9.923], [6.567, 9.819, 5.35], [1.303, 6.278, 9.65], [1.773, 0.515, 12.631], [7.968, 6.648, 6.364], [0.293, 6.859, 15.776], [10.433, 0.871, 7.559], [6.603, 4.826, 8.356], [0.28, 5.188, 12.526], [10.237, 1.318, 6.005], [3.623, 2.238, 13.565], [8.979, 1.528, 12.878], [8.308, 1.541, 11.416], [2.373, 5.5, 10.618], [8.426, 7.992, 5.508], [3.561, 1.728, 10.992], [0.743, 5.773, 16.85], [3.906, 7.888, 7.914], [3.834, 6.173, 10.598], [9.047, 0.356, 5.38], [1.273, 0.52, 8.39], [5.052, 3.951, 6.534], [8.095, 9.594, 5.882], [8.754, 8.41, 8.446], [4.988, 8.467, 14.847], [4.796, 7.44, 10.6], [3.139, 2.547, 9.681], [2.573, 0.771, 5.85], [4.541, 2.48, 6.985], [5.128, 10.182, 6.015], [2.495, 8.556, 13.232], [10.272, 3.418, 15.061], [10.099, 9.741, 10.516], [0.235, 9.084, 11.818], [7.224, 5.967, 9.306], [6.294, 6.946, 10.084], [3.247, 1.126, 12.457], [2.694, 4.045, 9.994], [8.672, 3.266, 15.217], [2.347, 10.496, 7.286], [6.78, 1.09, 11.458], [4.578, 6.407, 7.765], [9.312, 4.039, 10.017], [10.429, 4.346, 11.115], [7.749, 5.487, 18.451], [8.303, 2.962, 10.584], [7.896, 7.128, 7.933], [5.435, 1.147, 6.697], [3.135, 2.264, 6.189], [9.962, 4.317, 6.977], [9.362, 0.651, 10.525], [4.354, 2.448, 8.592], [2.32, 7.533, 7.675], [6.473, 6.124, 6.007], [8.878, 5.3, 6.254], [1.109, 0.936, 5.17], [4.237, 8.42, 9.41], [0.96, 6.769, 8.15], [9.624, 3.639, 8.424], [4.681, 8.892, 6.9], [5.628, 5.337, 7.157], [1.817, 1.859, 9.061], [3.78, 10.468, 5.091], [9.91, 6.438, 12.995], [8.553, 0.443, 16.447], [0.86, 9.902, 9.472], [5.95, 5.544, 22.021], [7.205, 2.042, 23.603], [9.109, 0.406, 14.54], [5.84, 2.186, 19.918], [8.673, 5.547, 22.208], [5.951, 2.043, 22.02], [5.913, 0.294, 23.977], [3.524, 7.235, 18.675], [5.911, 7.299, 23.977], [2.137, 0.588, 19.496], [4.67, 3.828, 20.336], [6.493, 3.763, 13.351], [0.658, 3.795, 23.969], [9.789, 7.295, 22.496], [0.242, 9.637, 14.335], [9.975, 7.192, 20.363], [7.162, 3.742, 20.261], [3.803, 0.034, 17.981], [9.119, 7.298, 14.748], [7.207, 9.041, 23.603], [5.082, 0.244, 20.259], [3.425, 2.046, 22.217], [5.953, 9.04, 22.019], [9.788, 3.795, 22.495], [0.659, 0.294, 23.97], [7.22, 7.231, 20.082], [8.675, 9.044, 22.209], [7.4, 1.852, 18.596], [7.702, 9.363, 18.988], [4.537, 7.298, 22.507], [7.765, 5.886, 14.774], [8.354, 7.293, 24.026], [3.1, 3.795, 24.029], [4.706, 7.251, 20.392], [5.912, 3.797, 23.978], [8.147, 7.842, 16.65], [8.352, 3.795, 24.021], [1.95, 9.044, 23.602], [10.084, 3.899, 20.395], [0.658, 7.295, 23.97], [1.967, 3.83, 19.415], [10.222, 8.942, 18.401], [6.2, 5.48, 19.877], [2.211, 5.893, 17.596], [0.892, 2.086, 19.905], [0.701, 5.539, 22.013], [3.062, 3.542, 16.387], [1.951, 5.543, 23.601], [7.206, 5.545, 23.602], [2.486, 8.933, 18.342], [4.455, 2.1, 18.376], [4.768, 5.563, 18.352], [9.788, 0.296, 22.497], [3.423, 9.047, 22.217], [3.099, 0.296, 24.032], [3.424, 5.546, 22.215], [0.698, 2.043, 22.015], [8.354, 0.294, 24.024], [4.539, 0.296, 22.508], [10.157, 0.328, 20.366], [8.665, 7.437, 18.606], [1.054, 9.152, 19.788], [6.046, 8.901, 19.915], [4.539, 3.797, 22.506], [10.263, 5.897, 18.178], [3.578, 3.932, 18.16], [10.141, 2.179, 18.361], [0.7, 9.04, 22.015], [8.671, 2.044, 22.208], [1.952, 2.044, 23.601], [3.097, 7.295, 24.03], [0.8, 5.613, 19.946], [6.683, 9.205, 15.845], [2.052, 7.185, 20.084], [7.181, 4.269, 14.857], [6.263, 3.707, 16.237], [8.672, 3.668, 18.77], [0.402, 4.282, 16.282], [2.887, 0.356, 16.351], [1.829, 5.558, 12.125], [0.334, 1.891, 15.091], [4.935, 8.627, 18.25], [0.301, 4.065, 13.68], [2.428, 1.991, 15.326], [4.234, 8.839, 13.388], [6.893, 0.802, 14.636], [6.736, 1.747, 16.555], [5.914, 1.813, 13.174], [5.632, 0.097, 16.999], [8.232, 9.045, 14.269], [9.07, 0.311, 18.431], [5.019, 8.044, 12.031], [4.398, 10.505, 12.754]]}, "run_times": ["melt and quench of 2 cells with the learned potential PET-MAD, 64 runs (165 atoms): 2,403 to 6,592 s each on 4 vCPUs (AMD EPYC, Intel Xeon).", "r²SCAN relaxation, 128 runs (165 atoms): 144 to 1,420 s each on 16 vCPUs (AMD EPYC, Intel Xeon).", "HSE06 single point, 4 runs (165 atoms): 436 to 690 s each on 16 vCPUs (AMD EPYC, Intel Xeon)."]}